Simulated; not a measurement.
{"title": "HCl splitting its H–Cl bond over Al and NH, with H₂O as the proton's relay, on AlN(10-10), with one F on each top Al and one H on each top N", "sort": "an etchant's dissociation", "process": "chemical etching, by neutral molecules or atoms in a vacuum, with no ions, light or solvent", "equation": "*Al + *NH + HCl(g) + H₂O(g) → *Al–Cl + *NH–H + H₂O(g)", "notation": "A star marks an atom that is bound to the rest of the solid, a dot a dangling bond, and (g) one molecule or atom in the gas.", "surface": "AlN(10-10), with one F on each top Al and one H on each top N.", "molecules": ["HCl, hydrogen chloride", "H₂O, water"], "series": [{"series": "A molecule parts over two of the surface's atoms (the proton's relay: H₂O; the surface: AlN(10-10), with one F on each top Al and one H on each top N; the atoms to which its halves are drawn: Al and NH)", "what_changes": "the etchant", "here": "HCl"}, {"series": "A molecule parts over two of the surface's atoms (the etchant: HCl; the surface: AlN(10-10), with one F on each top Al and one H on each top N; the atoms to which its halves are drawn: Al and NH)", "what_changes": "the proton's relay", "here": "H₂O"}, {"series": "A molecule parts over two of the surface's atoms (the etchant: HCl; the proton's relay: H₂O; the atoms to which its halves are drawn: a cation and NH)", "what_changes": "the surface and its site", "here": "AlN(10-10), with one F on each top Al and one H on each top N; Al and NH"}], "method": {"slab": "The slab was cut from the bulk crystal, with 4 bilayers and the same ending on its back. That and the lowest 2 bilayers are held. The best arrangements from annealing with the learned potential PET-MAD-S were at most 0.01 eV lower in DFT. For this record DFT relaxed all but the 60 held atoms of the slab's 120 (Al₄₈N₄₈H₁₂F₁₂), in a periodic cell of 10.56 by 9.95 Å at 118° (0.93 nm²) that is 27.5 Å high. The cell's sides and the held atoms' places were set beforehand, with our DFT code, another plane-wave PAW code.", "dft": "Plane-wave PAW DFT in VASP 6.6.1, with a cutoff of 500 eV, the Γ point alone, Gaussian smearing of 0.01 eV and a dipole correction. Each gas is one molecule in a box, at the same cutoff. The PAW datasets are VASP's Al, Cl_h, F_GW_new, H_GW, N_GW_new and O_GW_new, whose projectors are applied in real space on slabs. Structures were converged on r²SCAN+rVV10's own forces, to 0.03 eV/Å unless a doubt says otherwise, by our optimiser, in which a learned potential only chooses the next point. A few later relaxations took BFGS steps instead. Each energy is then a single point from a fresh start, with its total moment held at a whole number. Where a closed shell on a slab had orbitals that polarise easily, or a narrow gap, a start with opposed moments was tried too, and a triplet if that won, if the gap was narrow or, in r²SCAN+rVV10, if one atom had filled and empty levels close together. A molecule with a small gap was tried at other total moments. Other methods began from r²SCAN+rVV10's moments, and on a slab kept an open shell's total. The lowest state is given, and that search can miss a lower one. The values in HSE06-D3(BJ), rev-vdW-DF2 and RPBE are such single points on r²SCAN+rVV10's structures, and not those methods' own minima or saddles. RPBE has no dispersion term, so can put a state that dispersion binds, as it does a large adsorbed molecule, far too high. Short launches in RPBE start each run, seed its spins, and print the charges of r²SCAN+rVV10's orbitals, which they then hold still. Their energies and forces, of which VASP can warn, aren't used. HSE06's exact exchange is on VASP's coarser grid (PRECFOCK = Fast), which by an estimate puts about 1% of such cases off by 0.02 to 0.05 eV, or over 10% of a small value.", "search": "Paths were searched with the potential PET-MAD (PET-MAD-S 1.6, learned from r²SCAN without spin), with D3(BJ) added. From 6 choices of reacting atoms it relaxed 167 poses with the bonds half made, tried to climb from 17 of them to saddles, and drove the bonds from 16 other starts, and found 14 paths, repeats included. The choices were of these sorts: over two bonded atoms; over two atoms that aren't bonded. 6 of the lowest paths were then tried in DFT. The record gives one that runs downhill from the gas if there is one, and otherwise the lowest, preferring those without side reactions. Each saddle has a negative curvature in DFT, and was followed down on both sides. A lower path, or another reaction altogether, may exist. Any barrier between the gas and the path's start wasn't searched for in DFT. Beside those counts, a second search from 35 new starts, with another learned potential, offered DFT no further path.", "zero_point_terms": "They are harmonic, from the vibrations of 13 atoms at and around the reacting bonds, with all the others held. DFT's are from central differences of 0.03 Å, which soften the turning of an X–H, so that a free H₂'s or HF's reads up to about 200i cm⁻¹. "}, "known_errors": ["This sort of step hasn't been checked against measurements. Where 17 saddles from the same search were set against experiments, mostly for small molecules on silicon and metals, r²SCAN+rVV10's energy from the gas was off by 0.38 eV on average (70% of their mean size), and too low in 16. These checks, and any counts of repeated searches, are from calculations in our DFT code, another code. The quickest 26 of 28 steps that were searched afresh in both codes had the same sort of outcome, though in one a search found only a part of the path. Their r²SCAN+rVV10 barriers and other energies differed by a mean 0.018 eV (under 2%), and by at most 0.05 eV but for two reaction energies (0.13 and 0.28 eV), whose searches probably found different products. The other 2 weren't compared.", "In a random 44 steps with a whole barrier, a harder search from another seed moved that by a mean 0.04 eV (3%), and lowered no highest saddle by over 0.05 eV, but in two it found only a barrier 0.3 or 0.5 eV (5 or 48%) higher. Of eight with a partial or stray path, it lowered one by 1.05 eV (75% of those barriers' mean). Of 11 with no barrier, it gave a saddle in one. ", "Energies are electronic ones, extrapolated to no smearing, with no zero-point, thermal or entropy terms and no spin–orbit coupling. They hold for this slab and coverage, and the slab's size wasn't varied for this case."], "reacting_bonds": {"mechanism_searched": "The molecule's Cl goes to Al. Its H goes to NH. The proton goes by way of H₂O, which takes it and gives up one of its own.", "site_and_mechanism": "over two bonded atoms", "bonds_to_form": ["Al85–Cl121", "O123–H122", "N91–H124"], "bonds_to_break": ["Cl121–H122", "O123–H124"]}, "outcome": "One saddle was found on the path. The step's largest rise is from the adsorbed complex to the products apart.", "values": [{"quantity": "barrier", "definition": "The energy of the saddle less that of the adsorbed complex. The path itself starts 0.08 eV above the latter, and no barrier between those two was calculated.", "eV": {"r²SCAN+rVV10": 2.18, "HSE06-D3(BJ)": 2.23, "rev-vdW-DF2": 2.17, "RPBE": 2.6}, "agreement": "The slab's 3 methods with dispersion span 0.06 eV, or 3% of r²SCAN+rVV10's value.", "zero_point_term_to_add_eV": {"r²SCAN+rVV10": 0.1}}, {"quantity": "saddle's energy from the gas", "definition": "The energy of the saddle less that of the reactants apart. It's negative where the saddle lies below the gas's level.", "eV": {"r²SCAN+rVV10": 1.04, "HSE06-D3(BJ)": 1.16, "rev-vdW-DF2": 1.18, "RPBE": 2.39}, "agreement": "The slab's 3 methods with dispersion agree on the sign, and span 0.14 eV, or 13% of r²SCAN+rVV10's value. RPBE, without dispersion, has the same sign as r²SCAN+rVV10.", "zero_point_term_to_add_eV": {"r²SCAN+rVV10": 0.21}}, {"quantity": "reverse barrier", "definition": "The energy of the saddle less that of the path's end.", "eV": {"r²SCAN+rVV10": 0.14, "HSE06-D3(BJ)": 0.2, "rev-vdW-DF2": 0.13, "RPBE": 0.27}, "agreement": "The slab's 3 methods with dispersion span 0.07 eV, or 50% of r²SCAN+rVV10's value.", "zero_point_term_to_add_eV": {"r²SCAN+rVV10": -0.01}}, {"quantity": "largest rise", "definition": "Each method's own largest rise from one state to a later one, between the reactants and the products, among the states that it calculated. In r²SCAN+rVV10 it's from the adsorbed complex to the products apart. In r²SCAN+rVV10 its surface after the step lies 0.73 eV above the lowest product found, so a better way to the gas may need up to that much less.", "eV": {"r²SCAN+rVV10": 2.71, "HSE06-D3(BJ)": 2.63, "rev-vdW-DF2": 2.62, "RPBE": 2.6}, "agreement": "The slab's 3 methods with dispersion span 0.09 eV, or 3% of r²SCAN+rVV10's value.", "zero_point_term_to_add_eV": {"r²SCAN+rVV10": 0.03}}, {"quantity": "adsorption energy", "definition": "The energy of the adsorbed complex less that of the reactants apart. It's negative where the gas binds, before it reacts. Only places near the reacting sites were searched.", "eV": {"r²SCAN+rVV10": -1.14, "HSE06-D3(BJ)": -1.07, "rev-vdW-DF2": -0.98, "RPBE": -0.2}, "agreement": "The slab's 3 methods with dispersion agree on the sign, and span 0.16 eV, or 14% of r²SCAN+rVV10's value. RPBE, without dispersion, has the same sign as r²SCAN+rVV10.", "zero_point_term_to_add_eV": {"r²SCAN+rVV10": 0.11}}, {"quantity": "reaction energy", "definition": "The energy of the products apart less that of the reactants apart. It's negative where the step releases energy. The surface after was relaxed from this path's end, and may not be in its lowest form.", "eV": {"r²SCAN+rVV10": 1.57, "HSE06-D3(BJ)": 1.57, "rev-vdW-DF2": 1.64, "RPBE": 2.31}, "agreement": "The slab's 3 methods with dispersion agree on the sign, and span 0.07 eV, or 4% of r²SCAN+rVV10's value. RPBE, without dispersion, has the same sign as r²SCAN+rVV10.", "zero_point_term_to_add_eV": {"r²SCAN+rVV10": 0.14}}, {"quantity": "reaction energy to the lowest product found", "definition": "The same equation's energy, to the lowest product found, which was built from another halogen's product of this step, and relaxed by DFT. No path to that product was calculated. This case's series take this value. In it Al87 is bonded to N93, N81, N83 and Cl121; N91 is bonded to H103, H124, Al85 and Al74; Cl121 is bonded to Al87; H124 is bonded to N91. The lowest product also has Al74–F99 and Al76–F99 formed, and Al76–N91 and Al87–F99 parted, which its energy includes.", "eV": {"r²SCAN+rVV10": 0.83, "HSE06-D3(BJ)": 0.92, "rev-vdW-DF2": 0.98, "RPBE": 1.71}, "agreement": "The slab's 3 methods with dispersion agree on the sign, and span 0.15 eV, or 18% of r²SCAN+rVV10's value. RPBE, without dispersion, has the same sign as r²SCAN+rVV10."}, {"quantity": "reaction energy before anything leaves", "definition": "The energy of the path's end less that of the reactants apart.", "eV": {"r²SCAN+rVV10": 0.9, "HSE06-D3(BJ)": 0.96, "rev-vdW-DF2": 1.05, "RPBE": 2.13}, "agreement": "The slab's 3 methods with dispersion agree on the sign, and span 0.15 eV, or 17% of r²SCAN+rVV10's value. RPBE, without dispersion, has the same sign as r²SCAN+rVV10.", "zero_point_term_to_add_eV": {"r²SCAN+rVV10": 0.22}}, {"quantity": "desorption energy of what leaves", "definition": "The energy of the products apart less that of the path's end. It includes the surface's relaxation afterwards, and no barrier to it was searched for. In r²SCAN+rVV10 its surface after the step lies 0.73 eV above the lowest product found, so a better way to the gas may need up to that much less.", "eV": {"r²SCAN+rVV10": 0.67, "HSE06-D3(BJ)": 0.6, "rev-vdW-DF2": 0.59, "RPBE": 0.18}, "agreement": "The slab's 3 methods with dispersion agree on the sign, and span 0.08 eV, or 12% of r²SCAN+rVV10's value. RPBE, without dispersion, has the same sign as r²SCAN+rVV10.", "zero_point_term_to_add_eV": {"r²SCAN+rVV10": -0.08}}], "notes": ["Where two minima follow each other on the path, the saddle between them wasn't located. They can differ in conformation or in bonding.", "No rate is given, since the barrier or the vibrations that were calculated don't support one."], "states": {"about": "All of these are r²SCAN+rVV10's, unless a key names another method. An atom's number is its place in the cell, and a bonded neighbour is any atom within about 1.3 times the sum of the covalent radii, which at a saddle can be a mere contact. Energies count from the surface before the step, with any arriving gas far away. An imaginary wavenumber is from DFT's curvature along a direction that the optimiser's model gave, so its size is roughly a lower limit. Stiff vibrations are the harmonic ones above 1300 cm⁻¹, of the atoms around the reacting bonds alone. A slab's gap and edges are those of the whole thin slab at its k-points, surface states and underside included, so they aren't the material's own. Where a molecule has no bound empty level, its LUMO is a state of its box. The dipole is the whole cell's, and is positive where its positive end is on top. Bader's charges are from VASP's smooth valence density, in basins that critic2 found, and in tests lay up to 0.23 e from those of our DFT code (about 6% of Si's, and 10% of H's). ", "in_order": [{"state": "the surface before the step", "is": "a minimum", "stiff_vibrations_per_cm": [3359], "bonded_neighbours_Å": {"Al85": "F97 1.66, N79 1.89, N81 1.89, N91 1.89", "N91": "H103 1.03, Al76 1.88, Al74 1.88, Al85 1.89"}, "bader_charges_e": {"Al85": 2.44, "N91": -2.08}, "gap_eV": {"r²SCAN+rVV10": 5.27, "HSE06-D3(BJ)": 6.05}, "band_edges_from_the_vacuum_eV": {"r²SCAN+rVV10": {"highest_filled": -8.55, "lowest_empty": -3.28}, "HSE06-D3(BJ)": {"highest_filled": -9.18, "lowest_empty": -3.14}}, "dipole_e_Å": 0.0}, {"state": "the first arriving gas", "is": "a molecule of HCl", "lengths_Å": {"Cl121–H122": 1.28}, "stiff_vibrations_per_cm": [2979], "bonded_neighbours_Å": {"Cl121": "H122 1.28", "H122": "Cl121 1.28"}, "bader_charges_e": {"Cl121": -0.3, "H122": 0.3}, "homo_lumo_gap_eV": {"r²SCAN+rVV10": 7.79, "HSE06-D3(BJ)": 8.3}}, {"state": "the second arriving gas", "is": "a molecule of H₂O", "lengths_Å": {"O123–H124": 0.96}, "stiff_vibrations_per_cm": [1629, 3778, 3882], "bonded_neighbours_Å": {"O123": "H124 0.96, H125 0.96", "H124": "O123 0.96"}, "bader_charges_e": {"O123": -1.25, "H124": 0.62}, "homo_lumo_gap_eV": {"r²SCAN+rVV10": 7.19, "HSE06-D3(BJ)": 7.95}}, {"state": "the adsorbed complex", "is": "a minimum off the path, the lowest that was found with the gas whole, which may lie at another site", "energy_eV": -1.14, "lengths_Å": {"O123–H122": 3.8, "Cl121–H122": 1.29, "O123–H124": 0.97, "H122–F100": 1.98, "O123–H108": 2.02}, "stiff_vibrations_per_cm": [1602, 2814, 3288, 3735, 3844], "bonded_neighbours_Å": {"F100": "Al88 1.68", "H108": "N96 1.03", "Cl121": "H122 1.29", "H122": "Cl121 1.29", "O123": "H125 0.96, H124 0.97", "H124": "O123 0.97"}, "bader_charges_e": {"F100": -0.86, "H108": 0.51, "Cl121": -0.36, "H122": 0.38, "O123": -1.29, "H124": 0.67, "sum over the atoms from the gas": 0.04}, "gap_eV": {"r²SCAN+rVV10": 5.28, "HSE06-D3(BJ)": 6.05}, "dipole_e_Å": 0.31}, {"state": "the path's start", "is": "a minimum", "energy_eV": -1.07, "lengths_Å": {"Al85–Cl121": 3.96, "O123–H122": 1.81, "N91–H124": 3.9, "Cl121–H122": 1.31, "O123–H124": 0.96}}, {"state": "intermediate 1", "is": "a minimum", "energy_eV": -1.07, "lengths_Å": {"Al85–Cl121": 3.97, "O123–H122": 1.81, "N91–H124": 3.57, "Cl121–H122": 1.31, "O123–H124": 0.97}}, {"state": "the saddle", "is": "a saddle", "energy_eV": 1.04, "lengths_Å": {"Al85–Cl121": 2.29, "O123–H122": 0.97, "N91–H124": 1.05, "Cl121–H122": 2.57, "O123–H124": 1.79}, "angles_deg": {"H122–Cl121–Al85": 84, "Cl121–H122–O123": 111, "H124–O123–H122": 101, "O123–H124–N91": 156}, "stiff_vibrations_per_cm": [1626, 1661, 2896, 3028, 3581, 3771], "bonded_neighbours_Å": {"Al85": "F97 1.71, N79 1.91, N81 1.97, Cl121 2.29", "N91": "H103 1.05, H124 1.05, Al76 1.90, Al74 1.94", "Cl121": "Al85 2.29, Al90 2.63", "H122": "O123 0.97", "O123": "H122 0.97, H125 0.97", "H124": "N91 1.05"}, "bader_charges_e": {"Al85": 2.44, "N91": -1.86, "Cl121": -0.81, "H122": 0.65, "O123": -1.3, "H124": 0.48}, "gap_eV": {"r²SCAN+rVV10": 5.24, "HSE06-D3(BJ)": 6.02}, "dipole_e_Å": 0.23, "other_bonds_since_the_reactants": "Al90–Cl121 formed, and Al85–N91 parted"}, {"state": "the path's end", "is": "a minimum", "energy_eV": 0.9, "lengths_Å": {"Al85–Cl121": 2.21, "O123–H122": 0.97, "N91–H124": 1.03, "Cl121–H122": 4.16, "O123–H124": 2.72}, "stiff_vibrations_per_cm": [1592, 1637, 3118, 3197, 3712, 3843], "bonded_neighbours_Å": {"Al85": "F97 1.72, N81 1.93, N79 1.95, Cl121 2.21", "N91": "H124 1.03, H103 1.04, Al76 1.88, Al74 1.89", "Cl121": "Al85 2.21", "H122": "O123 0.97", "O123": "H125 0.96, H122 0.97", "H124": "N91 1.03"}, "bader_charges_e": {"Al85": 2.43, "N91": -1.82, "Cl121": -0.75, "H122": 0.67, "O123": -1.28, "H124": 0.45}, "gap_eV": {"r²SCAN+rVV10": 5.26, "HSE06-D3(BJ)": 6.03}, "dipole_e_Å": 0.24, "other_bonds_since_the_reactants": "Al85–N91 parted"}, {"state": "the surface after the step", "is": "a minimum", "lengths_Å": {"Al85–Cl121": 2.21, "N91–H124": 1.03}, "stiff_vibrations_per_cm": [1645, 3095, 3157], "bonded_neighbours_Å": {"Al85": "F97 1.72, N81 1.93, N79 1.96, Cl121 2.21", "N91": "H124 1.03, H103 1.04, Al76 1.88, Al74 1.89", "Cl121": "Al85 2.21", "H124": "N91 1.03"}, "bader_charges_e": {"Al85": 2.43, "N91": -1.83, "Cl121": -0.75, "H124": 0.45}, "gap_eV": {"r²SCAN+rVV10": 5.26, "HSE06-D3(BJ)": 6.03}, "band_edges_from_the_vacuum_eV": {"r²SCAN+rVV10": {"highest_filled": -8.75, "lowest_empty": -3.49}, "HSE06-D3(BJ)": {"highest_filled": -9.38, "lowest_empty": -3.35}}, "dipole_e_Å": -0.1, "other_bonds_since_the_reactants": "Al85–N91 parted"}, {"state": "the leaving gas", "is": "a molecule of H₂O", "lengths_Å": {"O123–H122": 0.96}, "stiff_vibrations_per_cm": [1637, 3784, 3887], "bonded_neighbours_Å": {"H122": "O123 0.96", "O123": "H125 0.96, H122 0.96"}, "bader_charges_e": {"H122": 0.62, "O123": -1.25}, "homo_lumo_gap_eV": {"r²SCAN+rVV10": 7.2, "HSE06-D3(BJ)": 7.96}}]}, "structures": {"about": "Positions in Å of the reacting groups and the atoms that hold them, with the vacuum along +z. The minima and saddles are r²SCAN+rVV10's. The slab is periodic in its plane, so two bonded atoms may be printed a cell apart.", "the path's start": "Al74 -4.70 8.79 15.63; Al76 -1.96 10.25 15.61; N79 -3.24 6.06 15.61; N81 -0.50 7.52 15.60; Al85 -2.13 7.29 16.52; Al90 -4.87 5.83 16.53; N91 -3.02 8.96 16.45; F97 -1.79 6.74 18.06; H103 -3.16 9.25 17.43; Cl121 -4.31 8.29 19.67; H122 -3.28 9.09 19.58; O123 -1.80 10.04 19.13; H124 -1.07 9.83 19.72; H125 -1.97 10.99 19.19", "the saddle": "Al74 -4.68 8.73 15.64; Al76 -1.92 10.35 15.57; N79 -3.22 6.02 15.70; N81 -0.58 7.54 15.68; Al85 -2.03 6.95 16.87; Al90 -4.86 5.80 16.67; N91 -3.07 9.23 16.60; F97 -0.91 6.45 18.06; H103 -3.59 9.80 17.31; Cl121 -3.57 7.07 18.57; H122 -1.98 8.87 19.51; O123 -1.39 9.19 18.82; H124 -2.41 8.95 17.36; H125 -0.54 8.74 18.96", "the path's end": "Al74 -4.74 8.80 15.62; Al76 -1.93 10.31 15.60; N79 -3.18 6.02 15.71; N81 -0.53 7.52 15.67; Al85 -1.81 6.75 16.90; Al90 -4.85 5.82 16.60; N91 -3.19 9.32 16.57; F97 -0.58 6.36 18.04; H103 -3.47 9.94 17.36; Cl121 -3.12 7.21 18.62; H122 -1.70 11.07 19.23; O123 -1.52 10.16 18.95; H124 -2.90 8.57 17.22; H125 -1.14 9.69 19.70"}, "run_times": ["search for the step's paths with the learned potential PET-MAD and D3(BJ) (125 atoms): 5,079 s on 16 vCPUs (AMD EPYC).", "starts for a second search with the learned potential PET-MAD and D3(BJ) (125 atoms): 156 s on 8 vCPUs (Intel Xeon).", "searches for saddles and their ends with a learned potential, and not DFT (125 atoms): 86 s on one shared H100.", "r²SCAN+rVV10 relaxation in VASP, with the learned potential PET-MAD choosing the steps, 6 runs (120 to 125 atoms): 199 to 853 s each on 32 vCPUs (AMD EPYC, Intel Xeon).", "r²SCAN+rVV10 single point in VASP, after a rough start in RPBE, 11 runs (120 to 125 atoms): 176 to 379 s each on 32 vCPUs (AMD EPYC, Intel Xeon).", "r²SCAN+rVV10 relaxation of a molecule in VASP, with the learned potential PET-MAD choosing the steps, 3 runs (2 to 3 atoms): 57 to 99 s each on 8 vCPUs (AMD EPYC, Intel Xeon).", "r²SCAN+rVV10 single point of a molecule in VASP, after a rough start in RPBE, 3 runs (2 to 3 atoms): 91 to 115 s each on 8 vCPUs (AMD EPYC, Intel Xeon).", "r²SCAN+rVV10 search for saddles and their ends in VASP, with the learned potential PET-MAD choosing the steps (125 atoms): 19,689 s on 32 vCPUs (Intel Xeon).", "r²SCAN+rVV10 relaxation in VASP, by BFGS steps (122 atoms): 804 s on 32 vCPUs (AMD EPYC).", "rev-vdW-DF2 single point in VASP, after a rough start in RPBE, 6 runs (120 to 125 atoms): 109 to 183 s each on 16 vCPUs (AMD EPYC, Intel Xeon).", "RPBE single point in VASP, after a rough start in RPBE, 6 runs (120 to 125 atoms): 107 to 166 s each on 16 vCPUs (AMD EPYC, Intel Xeon).", "HSE06-D3(BJ) single point in VASP, after a rough start in RPBE, 6 runs (120 to 125 atoms): 237 to 555 s each on 32 vCPUs (AMD EPYC, Intel Xeon).", "rev-vdW-DF2 single point of a molecule in VASP, after a rough start in RPBE, 3 runs (2 to 3 atoms): 33 to 48 s each on 8 vCPUs (AMD EPYC, Intel Xeon).", "RPBE single point of a molecule in VASP, after a rough start in RPBE, 3 runs (2 to 3 atoms): 18 to 26 s each on 8 vCPUs (AMD EPYC, Intel Xeon).", "HSE06-D3(BJ) single point of a molecule in VASP, after a rough start in RPBE, 3 runs (2 to 3 atoms): 25 to 37 s each on 8 vCPUs (AMD EPYC, Intel Xeon).", "r²SCAN+rVV10 force constants by finite differences in VASP, 5 runs (120 to 125 atoms): 3,326 to 5,335 s each on 32 vCPUs (AMD EPYC, Intel Xeon).", "r²SCAN+rVV10 force constants by finite differences in VASP, 3 runs (2 to 3 atoms): 358 to 425 s each on 8 vCPUs (AMD EPYC, Intel Xeon)."]}